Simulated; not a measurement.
{"series": "Guests in place of Mo at the coincidence interface of tetragonal MoSi2(110) with Si-terminated 3C-SiC(111)", "what_changes": "the guest", "about": "These values are gathered from the members' own records, and the series may have further members that aren't given here. A pair of members is compared in the methods that have both. The methods disagree on it if two put it in opposite orders, each by more than any stated margin, and it's otherwise too close to tell if one is within that margin. Signs are counted likewise. A percentage is null where the mean size is within the margin. Agreement between methods doesn't show that they're right.", "quantities": [{"quantity": "segregation energy, in eV: the guest's lowest form at the interface less its lowest in the bulk, so negative where it's bound", "methods_and_checks": [{"for": ["Al in place of Mo", "Si in place of Mo", "P in place of Mo", "S in place of Mo", "Cl in place of Mo", "Ti in place of Mo", "Cu in place of Mo"], "about": "r²SCAN relaxations, from a learned potential's search, with the other methods as single points on those structures, scaled to their own lattices. They're at 0 K, with one guest in a small periodic cell. A guest is kept to its named sort of site, in the bulk too, though it may prefer another. In our tests on 6 cases at interfaces, twice the area moved the lowest segregation energy by 0.04 eV on average (8% of the mean size, and at most 0.11 eV), and the change in the work of separation by 0.07 eV on average (8% of the mean size, and at most 0.18 eV). Harder searches on other potentials found a form over 0.05 eV lower, in the bulk or at the interface, in none of 20 random cases, and on the faces in 4 of 20. None of those tests had a compound wire or SiO2. The perfect crystal's energy, from which a segregation energy counts, is corrected to a cell of 432 sites, by a method's own change there, or else by that of r²SCAN (or RPBE, for RPBE+D4). In MoSi2 and WSi2 a defect's energy can converge slowly with the cell's size. So a weak binding's sign may differ at a lower coverage. Too few measurements could be compared to pass or fail our segregation energies at interfaces. Against the only one, a loosely measured enthalpy at Al's interface with Al₂O₃, r²SCAN bound the guest too weakly, by 57% of the measured size."}, {"for": ["Mn in place of Mo", "Co in place of Mo"], "about": "r²SCAN relaxations, from a learned potential's search, with the other methods as single points on those structures, scaled to their own lattices. They're at 0 K, with one guest in a small periodic cell. A guest is kept to its named sort of site, in the bulk too, though it may prefer another. In our tests on 6 cases at interfaces, twice the area moved the lowest segregation energy by 0.04 eV on average (8% of the mean size, and at most 0.11 eV), and the change in the work of separation by 0.07 eV on average (8% of the mean size, and at most 0.18 eV). Harder searches on other potentials found a form over 0.05 eV lower, in the bulk or at the interface, in none of 20 random cases, and on the faces in 4 of 20. None of those tests had a compound wire or SiO2. The perfect crystal's energy, from which a segregation energy counts, is corrected to a cell of 432 sites, by a method's own change there, or else by that of r²SCAN (or RPBE, for RPBE+D4). In MoSi2 and WSi2 a defect's energy can converge slowly with the cell's size. So a weak binding's sign may differ at a lower coverage. Too few measurements could be compared to pass or fail our segregation energies at interfaces. Against the only one, a loosely measured enthalpy at Al's interface with Al₂O₃, r²SCAN bound the guest too weakly, by 57% of the measured size."}], "members": [{"member": "Al in place of Mo", "r²SCAN": -2.31, "PBEsol": -2.12, "RPBE": -2.13}, {"member": "Si in place of Mo", "r²SCAN": -3.36, "PBEsol": -2.93, "RPBE": -3.02}, {"member": "P in place of Mo", "r²SCAN": -3.5, "PBEsol": -2.91, "RPBE": -2.97}, {"member": "S in place of Mo", "r²SCAN": -4.19, "PBEsol": -3.56, "RPBE": -3.67}, {"member": "Cl in place of Mo", "r²SCAN": -4.19, "PBEsol": -3.57, "RPBE": -3.7}, {"member": "Ti in place of Mo", "r²SCAN": -0.91, "PBEsol": -0.84, "RPBE": -0.82}, {"member": "Mn in place of Mo", "r²SCAN": -1.23, "PBEsol": -1.27, "RPBE": -1.17}, {"member": "Co in place of Mo", "r²SCAN": -1.97, "PBEsol": -2.04, "RPBE": -1.89}, {"member": "Cu in place of Mo", "r²SCAN": -2.15, "PBEsol": -1.84, "RPBE": -1.88}], "agreement": {"margin": 0.05, "PBEsol against r²SCAN": {"on_each_member's_sign": {"agree": 9, "disagree": 0}, "on_each_pair's_order": {"agree": 33, "disagree": 1, "too_close_to_tell": 2}, "mean_difference": 0.303, "mean_absolute_difference_as_percent_of_the_mean_size": 12.4, "mean_absolute_difference_in_changes_between_members_as_percent_of_their_mean_size": 23.1}, "RPBE against r²SCAN": {"on_each_member's_sign": {"agree": 9, "disagree": 0}, "on_each_pair's_order": {"agree": 33, "disagree": 0, "too_close_to_tell": 3}, "mean_difference": 0.284, "mean_absolute_difference_as_percent_of_the_mean_size": 10.8, "mean_absolute_difference_in_changes_between_members_as_percent_of_their_mean_size": 15.8}}}, {"quantity": "change in the ideal work of separation, in eV for each guest, when the interface is parted into two free faces, with the guest on the face of the wire", "methods_and_checks": [{"for": ["Al in place of Mo", "Si in place of Mo", "P in place of Mo", "S in place of Mo", "Cl in place of Mo", "Ti in place of Mo", "Cu in place of Mo"], "about": "r²SCAN relaxations, from a learned potential's search, with the other methods as single points on those structures, scaled to their own lattices. They're at 0 K, with one guest in a small periodic cell. A guest is kept to its named sort of site, in the bulk too, though it may prefer another. In our tests on 6 cases at interfaces, twice the area moved the lowest segregation energy by 0.04 eV on average (8% of the mean size, and at most 0.11 eV), and the change in the work of separation by 0.07 eV on average (8% of the mean size, and at most 0.18 eV). Harder searches on other potentials found a form over 0.05 eV lower, in the bulk or at the interface, in none of 20 random cases, and on the faces in 4 of 20. None of those tests had a compound wire or SiO2. This sort missed its lab check, of the sign of a guest's effect on adhesion. With the guest in the lowest form that counted on either face, r²SCAN (in some cases r²SCAN+rVV10) had the right sign in 12 of 13 cases where it lowers a measured adhesion, and in 6 of 11 where it raises one (3 of 11 before we found values on oxides' faces unsound, and stopped counting them). With the guest kept on the wire's face those were 9 of 13 and 9 of 11. Most of the measurements are loose, and a bare face can be far more reactive than a real one."}, {"for": ["Mn in place of Mo", "Co in place of Mo"], "about": "r²SCAN relaxations, from a learned potential's search, with the other methods as single points on those structures, scaled to their own lattices. They're at 0 K, with one guest in a small periodic cell. A guest is kept to its named sort of site, in the bulk too, though it may prefer another. In our tests on 6 cases at interfaces, twice the area moved the lowest segregation energy by 0.04 eV on average (8% of the mean size, and at most 0.11 eV), and the change in the work of separation by 0.07 eV on average (8% of the mean size, and at most 0.18 eV). Harder searches on other potentials found a form over 0.05 eV lower, in the bulk or at the interface, in none of 20 random cases, and on the faces in 4 of 20. None of those tests had a compound wire or SiO2. This sort missed its lab check, of the sign of a guest's effect on adhesion. With the guest in the lowest form that counted on either face, r²SCAN (in some cases r²SCAN+rVV10) had the right sign in 12 of 13 cases where it lowers a measured adhesion, and in 6 of 11 where it raises one (3 of 11 before we found values on oxides' faces unsound, and stopped counting them). With the guest kept on the wire's face those were 9 of 13 and 9 of 11. Most of the measurements are loose, and a bare face can be far more reactive than a real one."}], "members": [{"member": "Al in place of Mo", "note": "In r²SCAN, PBEsol and RPBE, on the faces, the cell without the guest is magnetic, and the guest can change its moments. ", "r²SCAN": -0.9, "PBEsol": -1.01, "RPBE": -0.81}, {"member": "Si in place of Mo", "note": "In r²SCAN, PBEsol and RPBE, on the faces, the cell without the guest is magnetic, and the guest can change its moments.", "r²SCAN": -0.96, "PBEsol": -1.18, "RPBE": -0.94}, {"member": "P in place of Mo", "note": "In r²SCAN, PBEsol and RPBE, on the faces, the cell without the guest is magnetic, and the guest can change its moments. ", "r²SCAN": -2.09, "PBEsol": -2.05, "RPBE": -2.1}, {"member": "S in place of Mo", "note": "In r²SCAN, PBEsol and RPBE, on the faces, the cell without the guest is magnetic, and the guest can change its moments. ", "r²SCAN": -2.27, "PBEsol": -2.33, "RPBE": -2.3}, {"member": "Cl in place of Mo", "note": "In r²SCAN, PBEsol and RPBE, on the faces, the cell without the guest is magnetic, and the guest can change its moments. ", "r²SCAN": -2.6, "PBEsol": -2.7, "RPBE": -2.72}, {"member": "Ti in place of Mo", "note": "In r²SCAN, PBEsol and RPBE, on the faces, the cell without the guest is magnetic, and the guest can change its moments. ", "r²SCAN": 0.03, "PBEsol": 0.04, "RPBE": 0.04}, {"member": "Mn in place of Mo", "r²SCAN": -0.13, "PBEsol": 0.44, "RPBE": 0.21}, {"member": "Co in place of Mo", "r²SCAN": -0.35, "PBEsol": -0.41, "RPBE": -0.35}, {"member": "Cu in place of Mo", "note": "In r²SCAN, PBEsol and RPBE, on the faces, the cell without the guest is magnetic, and the guest can change its moments.", "r²SCAN": -0.88, "PBEsol": -1.05, "RPBE": -0.82}], "agreement": {"margin": 0.05, "PBEsol against r²SCAN": {"on_each_member's_sign": {"agree": 7, "disagree": 1, "too_close_to_tell": 1}, "on_each_pair's_order": {"agree": 34, "disagree": 1, "too_close_to_tell": 1}, "mean_difference": -0.0111, "mean_absolute_difference_as_percent_of_the_mean_size": 13.1, "mean_absolute_difference_in_changes_between_members_as_percent_of_their_mean_size": 19.9}, "RPBE against r²SCAN": {"on_each_member's_sign": {"agree": 7, "disagree": 1, "too_close_to_tell": 1}, "on_each_pair's_order": {"agree": 34, "disagree": 1, "too_close_to_tell": 1}, "mean_difference": 0.04, "mean_absolute_difference_as_percent_of_the_mean_size": 6.7, "mean_absolute_difference_in_changes_between_members_as_percent_of_their_mean_size": 11.5}}}, {"quantity": "change in the ideal work of separation, in eV for each guest, when the interface is parted into two free faces, with the guest on the face of the other material", "methods_and_checks": [{"for": ["Al in place of Mo", "P in place of Mo", "S in place of Mo", "Cl in place of Mo", "Ti in place of Mo"], "about": "r²SCAN relaxations, from a learned potential's search, with the other methods as single points on those structures, scaled to their own lattices. They're at 0 K, with one guest in a small periodic cell. A guest is kept to its named sort of site, in the bulk too, though it may prefer another. In our tests on 6 cases at interfaces, twice the area moved the lowest segregation energy by 0.04 eV on average (8% of the mean size, and at most 0.11 eV), and the change in the work of separation by 0.07 eV on average (8% of the mean size, and at most 0.18 eV). Harder searches on other potentials found a form over 0.05 eV lower, in the bulk or at the interface, in none of 20 random cases, and on the faces in 4 of 20. None of those tests had a compound wire or SiO2. This sort missed its lab check, of the sign of a guest's effect on adhesion. With the guest in the lowest form that counted on either face, r²SCAN (in some cases r²SCAN+rVV10) had the right sign in 12 of 13 cases where it lowers a measured adhesion, and in 6 of 11 where it raises one (3 of 11 before we found values on oxides' faces unsound, and stopped counting them). With the guest kept on the wire's face those were 9 of 13 and 9 of 11. Most of the measurements are loose, and a bare face can be far more reactive than a real one."}, {"for": ["Mn in place of Mo", "Co in place of Mo"], "about": "r²SCAN relaxations, from a learned potential's search, with the other methods as single points on those structures, scaled to their own lattices. They're at 0 K, with one guest in a small periodic cell. A guest is kept to its named sort of site, in the bulk too, though it may prefer another. In our tests on 6 cases at interfaces, twice the area moved the lowest segregation energy by 0.04 eV on average (8% of the mean size, and at most 0.11 eV), and the change in the work of separation by 0.07 eV on average (8% of the mean size, and at most 0.18 eV). Harder searches on other potentials found a form over 0.05 eV lower, in the bulk or at the interface, in none of 20 random cases, and on the faces in 4 of 20. None of those tests had a compound wire or SiO2. This sort missed its lab check, of the sign of a guest's effect on adhesion. With the guest in the lowest form that counted on either face, r²SCAN (in some cases r²SCAN+rVV10) had the right sign in 12 of 13 cases where it lowers a measured adhesion, and in 6 of 11 where it raises one (3 of 11 before we found values on oxides' faces unsound, and stopped counting them). With the guest kept on the wire's face those were 9 of 13 and 9 of 11. Most of the measurements are loose, and a bare face can be far more reactive than a real one."}], "members": [{"member": "Al in place of Mo", "note": "In r²SCAN, PBEsol and RPBE, on the faces, the cell without the guest is magnetic, and the guest can change its moments. ", "r²SCAN": -1.03, "PBEsol": -1.38, "RPBE": -1.18}, {"member": "P in place of Mo", "note": "In r²SCAN, PBEsol and RPBE, on the faces, the cell without the guest is magnetic, and the guest can change its moments. ", "r²SCAN": -3.02, "PBEsol": -3.33, "RPBE": -3.16}, {"member": "S in place of Mo", "note": "In r²SCAN, PBEsol and RPBE, on the faces, the cell without the guest is magnetic, and the guest can change its moments. ", "r²SCAN": -2.7, "PBEsol": -3.1, "RPBE": -2.9}, {"member": "Cl in place of Mo", "note": "In r²SCAN, PBEsol and RPBE, on the faces, the cell without the guest is magnetic, and the guest can change its moments. ", "r²SCAN": -3.97, "PBEsol": -4.0, "RPBE": -4.05}, {"member": "Ti in place of Mo", "note": "In r²SCAN, PBEsol and RPBE, on the faces, the cell without the guest is magnetic, and the guest can change its moments. ", "r²SCAN": 1.92, "PBEsol": 1.83, "RPBE": 1.67}, {"member": "Mn in place of Mo", "r²SCAN": 1.4, "PBEsol": 2.3, "RPBE": 1.6}, {"member": "Co in place of Mo", "r²SCAN": 2.06, "PBEsol": 2.15, "RPBE": 1.81}], "agreement": {"margin": 0.05, "PBEsol against r²SCAN": {"on_each_member's_sign": {"agree": 7, "disagree": 0}, "on_each_pair's_order": {"agree": 19, "disagree": 2}, "mean_difference": -0.0271, "mean_absolute_difference_as_percent_of_the_mean_size": 13.5, "mean_absolute_difference_in_changes_between_members_as_percent_of_their_mean_size": 15.8}, "RPBE against r²SCAN": {"on_each_member's_sign": {"agree": 7, "disagree": 0}, "on_each_pair's_order": {"agree": 21, "disagree": 0}, "mean_difference": -0.124, "mean_absolute_difference_as_percent_of_the_mean_size": 7.9, "mean_absolute_difference_in_changes_between_members_as_percent_of_their_mean_size": 5.5}}}]}